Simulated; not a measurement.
{"film": "amorphous GeSe", "guest": "Bi", "charge": "+1", "method": "Plane-wave PAW DFT in our DFT code, at Γ, in fixed periodic cells with one added atom of the guest. Many starts were proposed by a learned potential, and r²SCAN found every structure here, with a cutoff of 330 eV, coarse grids and a held total spin. Energies are single points at those structures, with a free spin and the program's search for lower electronic states, in r²SCAN, r²SCAN+rVV10 and PBEsol at 570 eV, and in HSE06 and DD-PBE0 at 510 eV. (The cutoffs are smooth, and the program's warnings quote their upper ends, 10% higher.) Another method may prefer another site, spin or path than r²SCAN's. DD-PBE0 is PBE0 with 1/ε∞ of exact exchange, here 0.11. A full shell with a wide gap was tested for a magnetic state only in r²SCAN. There is no spin–orbit coupling, and no thermal or zero-point term. A cell's highest filled and lowest empty Kohn–Sham levels are given where they lie at the guest, shifted for its images, which can put them outside the gap.", "cells": "The film is modelled by 6 periodic cells, with no surface, which were chosen from 10 for a low energy and a wide gap. First a learned NEP potential quenched them from the melt at a median rate of about 0.5 K/ps under 0.3 GPa, and the learned PET-MAD-S 1.6 annealed those. r²SCAN, in an earlier build of our DFT code, then aged each by keeping whichever of over 100 local disturbances lowered it, and r²SCAN+rVV10 relaxed it to zero stress. This record uses 2 of them.", "check_against_measurements": "This film and charge haven't been checked. In the method's main check, which it missed, singly charged ions' barriers in SiO₂ and As₂Se₃ were about a quarter too low. Six looser comparisons were from 56% too low to 31% too high, and four disputed or doubtful measurements were missed by factors of 2 to 9.", "known_errors": "Cells' barriers scatter by a median 21% of their mean. A missed chain leaves a barrier too high, and a missed site too low. Searched twice as hard from another seed, 11 barriers under 2.8 eV moved by a mean of 7% (37% at worst). Higher ones are usually too high: 11 moved by a mean of 12% (39% at worst), mostly downwards. The RPA, at r²SCAN's structures, differed from 113 full shells' barriers by a mean of 4%, and VASP's r²SCAN from 14 barriers by 1%. In cells four times as large, 9 barriers at charge +1 moved by a mean of 1.4%, and 3 other saddles weren't found again. Real films have rarer and deeper traps, and other defects, than a few small cells do.", "film_alone": {"atoms_in_a_cell": {"Ge": 52, "Se": 52}, "density_g_per_cm3": 4.72, "r²SCAN_permittivity_at_Γ_as_a_median_of_three_cells": {"static": 15.19, "optical": 8.98}, "gap_at_Γ_eV": {"r²SCAN": 0.98, "r²SCAN+rVV10": 0.97, "PBEsol": 0.78, "HSE06": 1.33, "DD-PBE0": 1.3}}, "definitions": "A cell's barrier is the highest top on the lowest chain of hops found that takes the guest from its lowest site to a site at least 10 Å away, and counts from the lowest site. The search, in r²SCAN, pulled the guest from the low sites in many directions, ran elastic bands between some of them, converged the saddles that mattered, and relaxed to both sides of each. The other methods were run only at the first site and r²SCAN's one or two highest tops, so they can miss their own highest. It's that atom's own barrier, with no field and no other defect. The charge is the whole cell's, and the barrier has no correction for its images. The film's strain energy is that of its atoms as they stand, with the guest taken away, over the untouched film. Its lasting change compares the last site with the first, each emptied and relaxed. Two of the film's atoms count as bonded up to 0.33 Å over their covalent radii's sum, unless both are Si, Ge, B or P and they share two or more N, O or C neighbours. A bond is listed as broken or made only if their distance also changes by over 0.5 Å, and a metal's contacts with metals, Si or Ge aren't listed.", "this_charge's_mean_energy_over_the_stablest_at_mid-gap_eV": {"r²SCAN": 0.09, "HSE06": 0.0}, "mean_barrier_eV": {"r²SCAN": 1.93, "r²SCAN+rVV10": 1.92, "PBEsol": 1.64, "HSE06": 2.07, "DD-PBE0": 1.84}, "methods_spread_percent_of_r²SCAN's": 22, "methods_agree_on_the_cells'_order": true, "rates": {"about": "log₁₀ of the rate a second of such a move, from each method's mean barrier, with an assumed prefactor of 10¹³ a second, no field, and the film and the charge unchanged. An error of 0.2 eV is 1.5 powers of ten at 400 °C.", "100 °C": {"r²SCAN": -13.1, "r²SCAN+rVV10": -12.9, "PBEsol": -9.1, "HSE06": -15.0, "DD-PBE0": -11.9, "r²SCAN's_slowest_and_fastest_cells": [-20.0, -6.3]}, "400 °C": {"r²SCAN": -1.4, "r²SCAN+rVV10": -1.4, "PBEsol": 0.7, "HSE06": -2.5, "DD-PBE0": -0.8, "r²SCAN's_slowest_and_fastest_cells": [-5.3, 2.3]}}, "by_cell": {"cell 1": {"search": "100 pulls and 4 bands met 114 sites and 14 converged saddles, in 8,315 force calls, of which the last 4,660 gained little or nothing.", "barrier_eV": {"r²SCAN": 2.44, "r²SCAN+rVV10": 2.45, "PBEsol": 1.97, "HSE06": 2.5, "DD-PBE0": 2.29}, "r²SCAN": {"lowest_site": {"film's_bonds_changed": {"broken": {"Ge–Se": 3, "Ge–Ge": 1}, "made": {"Ge–Se": 3}}, "neighbours_Å": "Ge 2.77, Ge 2.77, Se 2.87, Se 3.15", "guest's_Bader_charge_e": 0.73, "cell's_moment_μB": 0, "film's_strain_energy_eV": 1.97, "atoms_within_3.6_Å_of_the_guest_xyz": "Ge 1.06 -0.64 2.47; Ge 0.73 -2.66 -0.32; Se -2.19 -1.62 0.92; Se 2.97 0.98 -0.37; Se -2.45 0.27 -2.25; Se -0.78 3.25 0.85"}, "highest_top": {"distance_from_the_lowest_site_Å": 3.8, "film's_bonds_changed_since_then": {"broken": {"Ge–Se": 3}, "made": {"Ge–Ge": 2, "Ge–Se": 2}}, "neighbours_Å": "Se 2.65, Se 2.72, Se 2.80, Ge 2.90, Se 3.21", "guest's_Bader_charge_e": 0.96, "cell's_moment_μB": 0, "film's_strain_energy_eV": 3.46, "atoms_within_3.6_Å_of_the_guest_xyz": "Se 0.44 -1.98 1.71; Se -0.76 2.27 1.29; Se -2.66 -0.76 -0.43; Ge 1.75 0.93 -2.12; Se 0.56 -1.10 -2.96; Ge 1.83 -0.01 2.89"}, "hops": [{"top_eV": 1.83, "top_is": "the highest point of a pull or a band, as no saddle converged", "neighbours_at_the_top_Å": "Ge 2.73, Se 2.81, Se 2.91, Ge 3.04, Se 3.06", "next_site_eV": 0.9, "neighbours_there_Å": "Se 2.82, Se 2.86, Ge 2.95, Se 3.02, Se 3.13", "guest_moves_Å": 1.3, "film's_largest_move_Å": 1.1, "lesser_sites_passed": 1}, {"top_eV": 2.44, "neighbours_at_the_top_Å": "Se 2.65, Se 2.72, Se 2.80, Ge 2.90, Se 3.21", "next_site_eV": 0.77, "neighbours_there_Å": "Se 2.80, Se 2.85, Ge 2.89, Ge 2.90, Se 3.00", "guest_moves_Å": 4.8, "film's_largest_move_Å": 1.5, "lesser_sites_passed": 2}, {"top_eV": 1.21, "neighbours_at_the_top_Å": "Ge 2.79, Se 2.80, Se 2.92, Se 3.12, Ge 3.13, Se 3.16", "next_site_eV": 0.94, "neighbours_there_Å": "Se 2.73, Ge 2.85, Se 2.95, Se 3.12, Ge 3.15, Se 3.21", "guest_moves_Å": 3.5, "film's_largest_move_Å": 1.4, "lesser_sites_passed": 3}, {"top_eV": 1.19, "neighbours_at_the_top_Å": "Se 2.74, Se 2.76, Ge 2.89", "next_site_eV": 0.82, "neighbours_there_Å": "Se 2.88, Se 2.90, Ge 2.91, Ge 2.93, Ge 2.98", "guest_moves_Å": 1.9, "film's_largest_move_Å": 1.1, "lesser_sites_passed": 2}, {"top_eV": 1.23, "neighbours_at_the_top_Å": "Se 2.71, Ge 2.86, Ge 2.90, Ge 2.92, Se 3.09", "next_site_eV": 1.18, "neighbours_there_Å": "Se 2.77, Ge 2.81, Ge 2.83, Se 3.03, Ge 3.17, Ge 3.26", "guest_moves_Å": 1.5, "film's_largest_move_Å": 1.7}], "film's_bonds_changed_at_the_end": {"broken": {"Ge–Ge": 1, "Ge–Se": 6}, "made": {"Ge–Se": 5, "Ge–Ge": 1}}, "lasting_change_in_the_film_eV": -0.1}}, "cell 2": {"search": "130 pulls and 11 bands met 116 sites and 20 converged saddles, in 9,294 force calls, of which the last 3,823 gained little or nothing.", "barrier_eV": {"r²SCAN": 1.43, "r²SCAN+rVV10": 1.4, "PBEsol": 1.31, "HSE06": 1.63, "DD-PBE0": 1.4}, "r²SCAN": {"lowest_site": {"film's_bonds_changed": {"broken": {"Ge–Se": 2}, "made": {"Ge–Se": 1}}, "neighbours_Å": "Se 2.71, Se 2.77, Ge 2.79, Se 3.03, Se 3.06", "guest's_Bader_charge_e": 0.94, "cell's_moment_μB": 0, "film's_strain_energy_eV": 2.42, "atoms_within_3.6_Å_of_the_guest_xyz": "Se 0.94 2.27 -1.16; Se -0.06 -1.39 -2.40; Ge 2.71 -0.66 0.09; Se 0.38 2.04 2.20; Se -1.26 -2.59 1.06; Ge -2.94 0.14 -1.87"}, "highest_top": {"distance_from_the_lowest_site_Å": 8.0, "film's_bonds_changed_since_then": {"broken": {"Ge–Se": 2}, "made": {"Ge–Se": 2}}, "neighbours_Å": "Se 2.73, Se 2.87, Se 2.92, Se 2.95", "guest's_Bader_charge_e": 0.95, "cell's_moment_μB": 0, "film's_strain_energy_eV": 1.94, "atoms_within_3.6_Å_of_the_guest_xyz": "Se 2.49 -0.95 0.58; Se -0.86 -1.67 -2.17; Se -0.21 -0.31 2.90; Se -2.23 1.77 0.78; Se 1.31 1.26 -2.81"}, "hops": [{"top_eV": 0.62, "neighbours_at_the_top_Å": "Se 2.69, Ge 2.74, Se 2.88, Se 2.97, Se 3.13, Se 3.16", "next_site_eV": 0.31, "neighbours_there_Å": "Se 2.70, Ge 2.73, Se 2.75, Se 2.96, Se 3.23", "guest_moves_Å": 1.6, "film's_largest_move_Å": 1.1}, {"top_eV": 1.37, "neighbours_at_the_top_Å": "Ge 2.77, Ge 2.80, Se 2.84, Se 3.07", "next_site_eV": 0.48, "neighbours_there_Å": "Se 2.75, Se 2.86, Se 2.88, Se 2.91, Ge 3.18", "guest_moves_Å": 3.9, "film's_largest_move_Å": 0.9, "lesser_sites_passed": 3}, {"top_eV": 1.42, "top_is": "the highest point of a pull or a band, as no saddle converged", "neighbours_at_the_top_Å": "Se 2.74, Se 2.80, Se 3.02, Ge 3.09, Se 3.14", "next_site_eV": 0.82, "neighbours_there_Å": "Se 2.73, Ge 2.78, Se 2.84, Se 2.92", "guest_moves_Å": 3.6, "film's_largest_move_Å": 1.2, "lesser_sites_passed": 1}, {"top_eV": 1.43, "neighbours_at_the_top_Å": "Se 2.73, Se 2.87, Se 2.92, Se 2.95", "next_site_eV": 0.63, "neighbours_there_Å": "Se 2.71, Se 2.95, Ge 2.96, Se 3.03", "guest_moves_Å": 2.0, "film's_largest_move_Å": 1.6}, {"top_eV": 1.13, "top_is": "the highest point of a pull or a band, as no saddle converged", "neighbours_at_the_top_Å": "Se 2.77, Se 2.90, Ge 2.94, Se 3.02, Se 3.10", "next_site_eV": 0.55, "neighbours_there_Å": "Se 2.77, Se 2.88, Ge 2.97, Se 3.04, Se 3.17", "guest_moves_Å": 0.2, "film's_largest_move_Å": 1.1}, {"top_eV": 1.08, "neighbours_at_the_top_Å": "Ge 2.76, Ge 2.84, Se 2.92, Se 3.18", "next_site_eV": 0.94, "neighbours_there_Å": "Ge 2.73, Ge 2.76, Se 2.93, Se 3.02, Se 3.27", "guest_moves_Å": 2.5, "film's_largest_move_Å": 1.0}], "film's_bonds_changed_at_the_end": {"broken": {"Ge–Ge": 1, "Ge–Se": 2}, "made": {"Ge–Ge": 1, "Ge–Se": 2}}, "lasting_change_in_the_film_eV": 0.0}}}, "run_times": ["further relaxations at one charge, in r²SCAN at the searches' cutoff, in our DFT code, 2 runs (105 atoms): 147 to 160 s each on one H100.", "a stretch of the search for hops, in r²SCAN at the searches' cutoff, in our DFT code, 2 runs (105 atoms): 1,125 to 1,354 s each on one H100.", "bands that could complete a lower chain, in r²SCAN at the searches' cutoff, in our DFT code (105 atoms): 35 s on one H100.", "single points in r²SCAN, with the search for lower states, in our DFT code, 7 runs (104 to 105 atoms): 359 to 1,568 s each on 8 vCPUs (AMD EPYC 9755).", "single points in r²SCAN, then r²SCAN+rVV10, then PBEsol, with the search for lower states, in our DFT code, 5 runs (105 atoms): 478 to 1,040 s each on 8 vCPUs (AMD EPYC 9755).", "single points in HSE06, then DD-PBE0, with the search for lower states, in our DFT code, 5 runs (105 atoms): 45 to 75 s each on one H100.", "relaxations of the film with the guest taken out, in r²SCAN at the searches' cutoff, in our DFT code, 2 runs (104 atoms): 741 to 1,433 s each on 4 vCPUs (AMD EPYC 9755)."]}